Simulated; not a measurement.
{"formula": "Sc4RuPd3", "space_group": "P4/mmm", "property": "relaxed structure and formation energy", "method": {"name": "r²SCAN", "program": "dft", "known_error": "On alloys and other crystals with few anions or none in our tests, it missed measured formation enthalpies by 0.05 eV per atom and volumes by 1.5% on average. Its competing phases and elements may have used one too. Put on one zero, their energies agreed within 0.13 meV per atom in nine of ten, but about one magnetic run in fifty ended in another state."}, "notes": ["A learned potential took the relaxation's first steps, and DFT finished it. No distortion of lower symmetry was looked for, except any that an order of spins or orbitals brings, so the crystal may be unstable against one.", "The hull is built from a list of measured and predicted phases of these elements, in the same method. Most of those were relaxed by a learned potential and then loosely by DFT, which in a few left the potential's cell as it was.", "In our tests the cohesive energies of 22 transition metals missed by 0.4 eV per atom on average, and a compound carries its elements' errors in proportion.", "The states at the Fermi level are averaged over about 0.1 eV.", "A label such as Sc1 counts that element's sites, in the structure's order.", "Our list of phases has no other structure of this formula, so none was compared."], "structure": {"cell": {"a": 3.256, "c": 13.159}, "sites": [["Sc", "2g", 0, 0, 0.1164], ["Sc", "2g", 0, 0, 0.3732], ["Ru", "1c", 0.5, 0.5, 0], ["Pd", "1d", 0.5, 0.5, 0.5], ["Pd", "2h", 0.5, 0.5, 0.2484]], "relaxed_in": "r²SCAN", "before_relaxation": {"source": "a calculated one from the Alexandria database", "space_group": "P4/mmm", "cell": {"a": 3.258, "c": 13.318}, "sites": [["Sc", "2g", 0, 0, 0.1164], ["Sc", "2g", 0, 0, 0.3721], ["Ru", "1c", 0.5, 0.5, 0], ["Pd", "1d", 0.5, 0.5, 0.5], ["Pd", "2h", 0.5, 0.5, 0.2481]]}}, "values": {"formation_energy_eV_per_atom": -0.871, "energy_above_hull_meV_per_atom": 6, "cohesive_energy_eV_per_atom": 5.21, "band_gap_eV": 0.0, "states_at_fermi_level_per_eV_per_atom": 0.46, "unenhanced_sommerfeld_coefficient_mJ_per_K2_per_mol_of_atoms": 1.09, "density_g_per_cm3": 7.14, "volume_Å3_per_atom": 17.44, "magnetic_order": "none", "dimensions_of_bonding": 3, "is_polar": false, "nearest_neighbours_Å": {"Sc–Ru": 2.77, "Sc–Pd": 2.83}, "neighbours": {"Sc1": "4 Ru at 2.77 Å, 4 Pd at 2.88 Å and 6 Sc (1 at 3.06, 4 at 3.26 and 1 at 3.38 Å)", "Sc2": "8 Pd (4 at 2.83 and 4 at 2.84 Å) and 6 Sc (4 at 3.26, 1 at 3.34 and 1 at 3.38 Å)", "Ru": "8 Sc at 2.77 Å, 4 Ru at 3.26 Å and 2 Pd at 3.27 Å", "Pd1": "8 Sc at 2.84 Å and 6 Pd (4 at 3.26 and 2 at 3.31 Å)", "Pd2": "8 Sc (4 at 2.83 and 4 at 2.88 Å), 5 Pd (4 at 3.26 and 1 at 3.31 Å) and 1 Ru at 3.27 Å"}, "lowest_mixture_of_other_formulas": [{"formula": "Sc2RuPd", "space_group": "P4/mmm", "share_of_atoms": 0.5, "formation_energy_eV_per_atom": -0.845, "structure_is_from": "OQMD"}, {"formula": "ScPd", "space_group": "Pm-3m", "share_of_atoms": 0.5, "formation_energy_eV_per_atom": -0.908, "structure_is_from": "the Materials Project"}], "energy_above_that_mixture_meV_per_atom": 6}, "notes_on_the_results": {"notes": ["The formation energy is relative to hcp Sc (ferromagnetic in r²SCAN, unlike the real metal; the moments lower it by about 40 meV per atom), hcp Ru and fcc Pd (ferromagnetic in r²SCAN, unlike the real metal; the moments lower it by about 10 meV per atom).", "The relaxed crystal is itself among the listed phases, one from Alexandria.", "No lower state came from starting with parallel or opposed spins."]}, "run_times": {"relaxation_and_ground_state": ["The learned potential PET-MAD, first guess at the structure, which DFT may not use (8 atoms): 9 s on 4 vCPUs (Intel Xeon).", "r²SCAN single point, 10 runs: from 9 s (8 atoms, 256 k-points, spin-polarised, light settings) to 21 s (16 atoms, 128 k-points, spin-polarised, light settings) on 4 vCPUs, summing to 2.2 min.", "r²SCAN single point (16 atoms, 128 k-points, spin-polarised, light settings): 25 s on 16 vCPUs (Intel Xeon).", "r²SCAN relaxation (8 atoms, 256 k-points, 6 steps): 38 s on 4 vCPUs (Intel Xeon Platinum 8124M).", "r²SCAN single point with band energies (8 atoms, 288 k-points, bands at 169 k-points): 24 s on 4 vCPUs (Intel Xeon 6975P-C).", "Together these used 20 vCPU-minutes."]}}